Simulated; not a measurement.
{"material": "an amorphous solid of 20.0% Li₂O, 80.0% GeO₂ by moles", "nominal_atomic_percent": {"Ge": 26.67, "Li": 13.33, "O": 60.0}, "how_its_cells_were_made": "The learned potential PET-MAD-S 1.6 cooled 6 melts of about 100 atoms (starting temperature 3500 to 3900 K) at 95 to 110 K/ps, with its pressure corrected to DFT's, to 45% of their starting temperature, and then to 300 K in a few ps. VASP, in r²SCAN+rVV10 without spin, then relaxed each glass's atoms and volume at 0 K. Springs kept the hot anions from pairing. So fast a quench leaves more disorder than a real glass has, and the composition may really crystallise or unmix.", "cell": "Number 1 of 6. One cell's values scatter about the glass's.", "atoms_in_the_cell": {"Ge": 27, "Li": 14, "O": 61}, "structure": {"method": "A learned potential's quench, last relaxed in r²SCAN+rVV10 by our DFT code.", "cubic_cell_side_angstrom": 10.756, "positions_angstrom": {"Ge": [[3.69, 0.4, 3.29], [7.04, 7.25, 4.04], [8.66, 3.94, 9.85], [0.18, 4.07, 5.56], [10.24, 7.32, 5.53], [3.62, 3.03, 1.41], [4.28, 10.32, 9.42], [5.89, 2.32, 9.78], [5.59, 9.25, 2.62], [0.79, 7.25, 2.65], [4.42, 0.86, 6.27], [5.94, 4.36, 4.1], [3.33, 4.48, 5.29], [7.46, 1.16, 7.09], [0.16, 4.59, 1.1], [3.78, 5.92, 2.51], [3.59, 3.45, 7.94], [2.02, 8.09, 7.1], [8.52, 2.37, 4.54], [0.63, 2.97, 8.39], [10.28, 8.27, 10.63], [1.11, 0.03, 9.88], [5.15, 8.07, 7.53], [7.17, 6.46, 8.94], [8.1, 8.71, 6.92], [0.86, 5.99, 9.15], [1.12, 1.57, 1.68]], "Li": [[6.63, 3.38, 1.66], [5.29, 5.3, 0.44], [1.78, 0.77, 6.77], [7.14, 10.65, 4.29], [3.63, 7.69, 4.58], [10.51, 9.99, 7.61], [2.93, 8.37, 1.18], [5.35, 7.67, 0.13], [10.64, 0.16, 3.94], [8.1, 6.53, 1.05], [7.97, 4.97, 6.44], [9.19, 5.17, 3.53], [7.43, 9.29, 10.71], [8.81, 8.4, 2.61]], "O": [[7.3, 8.99, 3.46], [2.45, 7.17, 3.03], [8.51, 10.49, 6.99], [1.29, 5.17, 10.67], [0.07, 2.98, 1.74], [4.09, 6.7, 1.0], [7.32, 3.08, 10.6], [1.26, 7.11, 5.85], [10.17, 6.84, 9.62], [0.92, 1.13, 8.54], [10.73, 9.5, 9.47], [4.94, 8.68, 9.21], [8.25, 7.58, 5.47], [8.83, 8.41, 0.75], [0.35, 2.67, 6.64], [2.28, 3.3, 9.05], [1.55, 9.72, 7.13], [10.47, 8.04, 3.84], [9.92, 8.37, 6.91], [7.87, 8.06, 8.6], [9.89, 3.42, 4.27], [6.32, 8.95, 6.57], [9.24, 4.84, 0.51], [0.31, 0.42, 0.64], [8.17, 2.6, 6.3], [2.42, 2.03, 0.61], [5.51, 0.07, 3.44], [3.34, 4.89, 6.99], [3.62, 9.62, 2.44], [7.05, 1.32, 8.74], [8.1, 4.98, 8.5], [5.43, 4.81, 2.47], [0.84, 8.1, 1.09], [1.71, 4.18, 4.74], [4.77, 3.43, 5.05], [4.95, 3.35, 0.33], [9.93, 2.85, 9.41], [5.29, 7.64, 3.51], [4.29, 10.63, 7.71], [2.69, 10.05, 10.12], [8.85, 0.76, 4.13], [3.37, 0.22, 5.05], [7.24, 3.19, 3.6], [0.4, 4.79, 7.97], [2.04, 7.17, 8.64], [6.12, 1.0, 5.94], [1.59, 0.79, 3.15], [5.79, 6.45, 7.83], [3.72, 7.95, 6.55], [0.05, 5.66, 2.5], [4.06, 2.06, 2.79], [5.92, 9.19, 0.93], [5.24, 3.3, 8.45], [5.01, 0.86, 10.32], [8.09, 6.5, 2.88], [3.3, 2.15, 6.77], [2.8, 4.45, 2.06], [9.88, 5.54, 5.58], [6.72, 6.31, 10.57], [6.71, 5.62, 5.02], [3.96, 5.78, 4.34]]}}, "density": {"method": "The volume that VASP's r²SCAN+rVV10 gave after the learned potential's quench.", "known_error": "It was 4% from the measured density (root mean square) in 45 oxide glasses and dense films.", "g_per_cm3": 4.05}, "thermal_conductivity": {"method": "Calculated by the harmonic theory of Allen and Feldman, in r²SCAN+rVV10 without spin, by our plane-wave PAW DFT code. That relaxed the cell's atoms again at its volume, to 0.003 eV/Å, and found its force constants by perturbation theory, at 500 eV and Γ. They were interpolated to 4×4×4 wavevectors, with the long-ranged forces of the Born charges. A mode's diffusivity sums its couplings to the others by the heat flux, and we gave that sum's delta function a Gaussian's standard deviation of 1.2 meV, which is four spacings of the lower half of the modes. The modes have Bose–Einstein statistics, and the structure is frozen at every temperature. Anharmonicity, the long free paths of sound waves, any electrons' heat and a film's interfaces are left out.", "known_error": "It usually reads low, and it failed its check on films. For about 55 bulk oxide glasses at room temperature, it gave a median 0.8 of the measured value, and 0.65 to 1.1 for eight in ten. About a quarter of those were measured as diffusivities, which we multiplied by our own heat capacities. For 19 oxide and nitride films the median was 0.8 too, but that range was 0.5 to 1.6, and it predicted the changes between one laboratory's films no better than assuming none. In–Zn and In–Ga–Zn oxides read 0.45 to 0.75, and no oxide of Hf or Zr could be checked. Other temperatures are nearly unchecked, and the cold values can be much lower still, as Si₃N₄'s was at 100 K.", "at_300_k_w_per_m_k": 0.742, "along_x_y_and_z_at_300_k_w_per_m_k": [0.776, 0.743, 0.707], "by_temperature_w_per_m_k": {"100 K": 0.402, "150 K": 0.542, "200 K": 0.634, "250 K": 0.697, "300 K": 0.742, "400 K": 0.8, "500 K": 0.833, "600 K": 0.853}}, "dielectric_response": {"method": "Perturbation theory in r²SCAN+rVV10 by our DFT code, on a shifted 2×2×2 mesh, with the ions' part from the harmonic modes at Γ. One soft mode can dominate that part in a cell.", "known_error": "These weren't themselves checked against measurements. In 356 oxide cells both constants were a median 2% above those of a method in VASP, whose static constant erred by about 25% against measured oxides. That one was 1.6 to 1.8 times too high for five of nine films with much La or Zr, and only 0.4 to 0.6 of the four highest measured constants, those of Nb₂O₅, SrTa₂O₆, LaLuO₃ and a bismuth borate.", "electronic_dielectric_constant": 3.02, "static_dielectric_constant": 9.13, "mean_born_charges_e": {"Ge": 3.37, "Li": 1.1, "O": -1.74}}, "run_times": ["r²SCAN+rVV10 relaxation, perturbation theory with a field and Allen–Feldman sums in our DFT code (102 atoms): 606 s on 16 vCPUs (AMD EPYC)."]}